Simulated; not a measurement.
{"material": "amorphous Sc₀.₉Ti₀.₁O₁.₅₅ on 4H-SiC", "family": "amorphous insulators on GaN and silicon carbide", "design": {"channel": "4H-SiC", "host": "Sc", "guest": "Ti", "share": 0.1, "nitrogen": 0}, "what": "one periodic stack of amorphous Sc₀.₉Ti₀.₁O₁.₅₅ and 4H-SiC(0001), with two interfaces", "formula": "Sc36Ti4C120H24O74Si120", "method": "Quenched from the melt with the learned potential PET-MAD, and partly relaxed in r²SCAN with the channel's inner planes held. The barriers use this stack's line-up, HSE06 edges for the channel, and dielectric-dependent PBE0 edges for the vibrating glass. The channel is two mirrored halves, whose backs are capped with hydrogen and face each other across a gap.", "check_against_measurements": {"summary": "Barriers for holes were compared with 18 photoemission values from three groups, mostly of simple oxides on GaN. A change of insulator within one group's values was 0.63 eV off, against 1.03 eV for predicting no change, but among the metal oxides alone it was hardly better than predicting no change. Barriers for electrons failed the same check (1.6 eV off, no better than no change), and oxynitrides, the interface's own dipole and the other properties are unchecked.", "properties": {"barrier for holes": {"bar": "missed, with an error in a change of 0.63 eV, where 0.5 was allowed and predicting no change gives 1.03", "least_change_taken_as_resolved": "0.65 eV"}}, "failed": {"barrier for electrons": "an error in a change of 1.63 eV, against a bar of 0.50 and 1.60 for predicting no change"}}, "known_limit": "Against 12 measured cases on GaN and SiC, ten of this method's conduction edges were within about 0.8 eV, as often high as low. MgO's was about 3 eV too low, and that of an oxide of Al and Ti 1.5 eV too high. So a change in the barrier for electrons between insulators was no better than predicting none.", "caveats": ["By our own rule, a cell is partly crystallised if its cations' strongest Bragg peak is over half a perfect crystal's. Glassy ones have 0.15 to 0.4 of it, and some lie between.", "The hybrid's gaps of these glasses can miss those of real films by about 2 eV either way. Silica's is 9.9 eV against a measured 8.9 (Afanas'ev and Stesmans, 2000), and MgO's barriers on GaN are 2.3 eV for holes and 0.1 for electrons, against a measured 1.2 and 2.8 (Supardan and colleagues, 2019)."], "quench_ps": 13.8, "partly_crystallised": false, "strongest_bragg_peak_of_the_cations": 0.339, "barriers_ev": {"electrons": 0.298, "holes": 2.438}, "r2scan_gap_at_one_k_point_ev": 2.12, "largest_force_left_ev_angstrom": 0.127, "structure_from_learned_potential": {"lattice_angstrom": [[9.228, 5.328, 0.0], [-9.228, 5.328, 0.0], [0.0, 0.0, 46.25]], "sites_fractional": [["Si", 0.9987, 0.4996, 0.5925], ["Si", 0.1671, 0.8345, 0.5918], ["Si", 0.9984, 0.9997, 0.5925], ["Si", 0.1677, 0.3355, 0.5942], ["Si", 0.3316, 0.6674, 0.5919], ["Si", 0.335, 0.1704, 0.5921], ["Si", 0.5037, 0.5042, 0.5946], ["Si", 0.6665, 0.8354, 0.5926], ["Si", 0.5014, 0.9983, 0.5921], ["Si", 0.6673, 0.3366, 0.5938], ["Si", 0.8359, 0.6672, 0.5926], ["Si", 0.8342, 0.1693, 0.5922], ["C", 0.1648, 0.6667, 0.5787], ["C", 0.3351, 0.0021, 0.579], ["C", 0.1659, 0.1674, 0.5796], ["C", 0.3346, 0.5009, 0.58], ["C", 0.4997, 0.8324, 0.5783], ["C", 0.5014, 0.3364, 0.5796], ["C", 0.6692, 0.6695, 0.5795], ["C", 0.8336, 0.0016, 0.5791], ["C", 0.6666, 0.1686, 0.5795], ["C", 0.8332, 0.5, 0.5788], ["C", 0.0007, 0.835, 0.5789], ["C", 0.0017, 0.3347, 0.5791], ["Si", 0.166, 0.6664, 0.538], ["Si", 0.3338, 0.0005, 0.5381], ["Si", 0.1664, 0.1669, 0.5384], ["Si", 0.3337, 0.4999, 0.5387], ["Si", 0.5, 0.833, 0.5379], ["Si", 0.5005, 0.3342, 0.5386], ["Si", 0.6668, 0.6669, 0.5386], ["Si", 0.8334, 0.0002, 0.5382], ["Si", 0.6666, 0.1673, 0.5384], ["Si", 0.8331, 0.4997, 0.5382], ["Si", 0.9999, 0.8336, 0.5381], ["Si", 0.0007, 0.3337, 0.5383], ["C", 0.1667, 0.5, 0.5246], ["C", 0.3333, 0.8333, 0.5246], ["C", 0.1667, 1.0, 0.5246], ["C", 0.3333, 0.3333, 0.5246], ["C", 0.5, 0.6667, 0.5246], ["C", 0.5, 0.1667, 0.5246], ["C", 0.6667, 0.5, 0.5246], ["C", 0.8333, 0.8333, 0.5246], ["C", 0.6667, 1.0, 0.5246], ["C", 0.8333, 0.3333, 0.5246], ["C", 0.0, 0.6667, 0.5246], ["C", 0.0, 0.1667, 0.5246], ["Si", 0.1667, 0.5, 0.4836], ["Si", 0.3333, 0.8333, 0.4836], ["Si", 0.1667, 1.0, 0.4836], ["Si", 0.3333, 0.3333, 0.4836], ["Si", 0.5, 0.6667, 0.4836], ["Si", 0.5, 0.1667, 0.4836], ["Si", 0.6667, 0.5, 0.4836], ["Si", 0.8333, 0.8333, 0.4836], ["Si", 0.6667, 1.0, 0.4836], ["Si", 0.8333, 0.3333, 0.4836], ["Si", 0.0, 0.6667, 0.4836], ["Si", 0.0, 0.1667, 0.4836], ["C", 0.1667, 0.6667, 0.47], ["C", 0.3333, 0.0, 0.47], ["C", 0.1667, 0.1667, 0.47], ["C", 0.3333, 0.5, 0.47], ["C", 0.5, 0.8333, 0.47], ["C", 0.5, 0.3333, 0.47], ["C", 0.6667, 0.6667, 0.47], ["C", 0.8333, 0.0, 0.47], ["C", 0.6667, 0.1667, 0.47], ["C", 0.8333, 0.5, 0.47], ["C", 0.0, 0.8333, 0.47], ["C", 0.0, 0.3333, 0.47], ["Si", 0.1667, 0.6667, 0.4292], ["Si", 0.3333, 0.0, 0.4292], ["Si", 0.1667, 0.1667, 0.4292], ["Si", 0.3333, 0.5, 0.4292], ["Si", 0.5, 0.8333, 0.4292], ["Si", 0.5, 0.3333, 0.4292], ["Si", 0.6667, 0.6667, 0.4292], ["Si", 0.8333, 0.0, 0.4292], ["Si", 0.6667, 0.1667, 0.4292], ["Si", 0.8333, 0.5, 0.4292], ["Si", 0.0, 0.8333, 0.4292], ["Si", 0.0, 0.3333, 0.4292], ["C", 1.0, 0.5, 0.4157], ["C", 0.1667, 0.8333, 0.4157], ["C", 0.0, 0.0, 0.4157], ["C", 0.1667, 0.3333, 0.4157], ["C", 0.3333, 0.6667, 0.4157], ["C", 0.3333, 0.1667, 0.4157], ["C", 0.5, 0.5, 0.4157], ["C", 0.6667, 0.8333, 0.4157], ["C", 0.5, 1.0, 0.4157], ["C", 0.6667, 0.3333, 0.4157], ["C", 0.8333, 0.6667, 0.4157], ["C", 0.8333, 0.1667, 0.4157], ["Si", 1.0, 0.5, 0.3748], ["Si", 0.1667, 0.8333, 0.3748], ["Si", 0.0, 0.0, 0.3748], ["Si", 0.1667, 0.3333, 0.3748], ["Si", 0.3333, 0.6667, 0.3748], ["Si", 0.3333, 0.1667, 0.3748], ["Si", 0.5, 0.5, 0.3748], ["Si", 0.6667, 0.8333, 0.3748], ["Si", 0.5, 1.0, 0.3748], ["Si", 0.6667, 0.3333, 0.3748], ["Si", 0.8333, 0.6667, 0.3748], ["Si", 0.8333, 0.1667, 0.3748], ["C", 0.1667, 0.6667, 0.3611], ["C", 0.3333, 0.0, 0.3611], ["C", 0.1667, 0.1667, 0.3611], ["C", 0.3333, 0.5, 0.3611], ["C", 0.5, 0.8333, 0.3611], ["C", 0.5, 0.3333, 0.3611], ["C", 0.6667, 0.6667, 0.3611], ["C", 0.8333, 0.0, 0.3611], ["C", 0.6667, 0.1667, 0.3611], ["C", 0.8333, 0.5, 0.3611], ["C", 0.0, 0.8333, 0.3611], ["C", 0.0, 0.3333, 0.3611], ["H", 0.1667, 0.6667, 0.338], ["H", 0.3333, 0.0, 0.338], ["H", 0.1667, 0.1667, 0.338], ["H", 0.3333, 0.5, 0.338], ["H", 0.5, 0.8333, 0.338], ["H", 0.5, 0.3333, 0.338], ["H", 0.6667, 0.6667, 0.338], ["H", 0.8333, 0.0, 0.338], ["H", 0.6667, 0.1667, 0.338], ["H", 0.8333, 0.5, 0.338], ["H", 0.0, 0.8333, 0.338], ["H", 0.0, 0.3333, 0.338], ["Si", 0.9989, 0.5026, 0.999], ["Si", 0.1677, 0.8387, 0.0005], ["Si", 0.9971, 0.9996, 0.0005], ["Si", 0.1639, 0.3339, 0.9991], ["Si", 0.332, 0.6665, 0.9997], ["Si", 0.333, 0.1712, 0.9995], ["Si", 0.5006, 0.5031, 0.9995], ["Si", 0.6675, 0.8396, 0.9997], ["Si", 0.5001, 0.0029, 0.001], ["Si", 0.6654, 0.335, 0.9988], ["Si", 0.834, 0.669, 0.999], ["Si", 0.8354, 0.1688, 0.9992], ["C", 0.1668, 0.6694, 0.0129], ["C", 0.3341, 0.0042, 0.0139], ["C", 0.1646, 0.1681, 0.013], ["C", 0.3322, 0.5, 0.0129], ["C", 0.4983, 0.8339, 0.0134], ["C", 0.5001, 0.3365, 0.0133], ["C", 0.6678, 0.6709, 0.0127], ["C", 0.8329, 0.0023, 0.014], ["C", 0.6683, 0.1695, 0.013], ["C", 0.8326, 0.5021, 0.0128], ["C", 0.9988, 0.8338, 0.0136], ["C", 0.9997, 0.3362, 0.0131], ["Si", 0.1666, 0.6669, 0.0541], ["Si", 0.3336, 0.0009, 0.0545], ["Si", 0.1663, 0.1672, 0.0541], ["Si", 0.333, 0.4997, 0.0541], ["Si", 0.4995, 0.8332, 0.0544], ["Si", 0.5, 0.3338, 0.0541], ["Si", 0.6671, 0.6674, 0.054], ["Si", 0.8332, 0.0004, 0.0545], ["Si", 0.6674, 0.1676, 0.0541], ["Si", 0.8331, 0.5003, 0.0539], ["Si", 0.9996, 0.8331, 0.0544], ["Si", 0.9999, 0.3338, 0.0541], ["C", 0.1667, 0.5, 0.0679], ["C", 0.3333, 0.8333, 0.0679], ["C", 0.1667, 1.0, 0.0679], ["C", 0.3333, 0.3333, 0.0679], ["C", 0.5, 0.6667, 0.0679], ["C", 0.5, 0.1667, 0.0679], ["C", 0.6667, 0.5, 0.0679], ["C", 0.8333, 0.8333, 0.0679], ["C", 0.6667, 1.0, 0.0679], ["C", 0.8333, 0.3333, 0.0679], ["C", 0.0, 0.6667, 0.0679], ["C", 0.0, 0.1667, 0.0679], ["Si", 0.1667, 0.5, 0.1089], ["Si", 0.3333, 0.8333, 0.1089], ["Si", 0.1667, 1.0, 0.1089], ["Si", 0.3333, 0.3333, 0.1089], ["Si", 0.5, 0.6667, 0.1089], ["Si", 0.5, 0.1667, 0.1089], ["Si", 0.6667, 0.5, 0.1089], ["Si", 0.8333, 0.8333, 0.1089], ["Si", 0.6667, 1.0, 0.1089], ["Si", 0.8333, 0.3333, 0.1089], ["Si", 0.0, 0.6667, 0.1089], ["Si", 0.0, 0.1667, 0.1089], ["C", 0.1667, 0.6667, 0.1225], ["C", 0.3333, 0.0, 0.1225], ["C", 0.1667, 0.1667, 0.1225], ["C", 0.3333, 0.5, 0.1225], ["C", 0.5, 0.8333, 0.1225], ["C", 0.5, 0.3333, 0.1225], ["C", 0.6667, 0.6667, 0.1225], ["C", 0.8333, 0.0, 0.1225], ["C", 0.6667, 0.1667, 0.1225], ["C", 0.8333, 0.5, 0.1225], ["C", 0.0, 0.8333, 0.1225], ["C", 0.0, 0.3333, 0.1225], ["Si", 0.1667, 0.6667, 0.1633], ["Si", 0.3333, 0.0, 0.1633], ["Si", 0.1667, 0.1667, 0.1633], ["Si", 0.3333, 0.5, 0.1633], ["Si", 0.5, 0.8333, 0.1633], ["Si", 0.5, 0.3333, 0.1633], ["Si", 0.6667, 0.6667, 0.1633], ["Si", 0.8333, 0.0, 0.1633], ["Si", 0.6667, 0.1667, 0.1633], ["Si", 0.8333, 0.5, 0.1633], ["Si", 0.0, 0.8333, 0.1633], ["Si", 0.0, 0.3333, 0.1633], ["C", 1.0, 0.5, 0.1768], ["C", 0.1667, 0.8333, 0.1768], ["C", 0.0, 0.0, 0.1768], ["C", 0.1667, 0.3333, 0.1768], ["C", 0.3333, 0.6667, 0.1768], ["C", 0.3333, 0.1667, 0.1768], ["C", 0.5, 0.5, 0.1768], ["C", 0.6667, 0.8333, 0.1768], ["C", 0.5, 1.0, 0.1768], ["C", 0.6667, 0.3333, 0.1768], ["C", 0.8333, 0.6667, 0.1768], ["C", 0.8333, 0.1667, 0.1768], ["Si", 1.0, 0.5, 0.2178], ["Si", 0.1667, 0.8333, 0.2178], ["Si", 0.0, 0.0, 0.2178], ["Si", 0.1667, 0.3333, 0.2178], ["Si", 0.3333, 0.6667, 0.2178], ["Si", 0.3333, 0.1667, 0.2178], ["Si", 0.5, 0.5, 0.2178], ["Si", 0.6667, 0.8333, 0.2178], ["Si", 0.5, 1.0, 0.2178], ["Si", 0.6667, 0.3333, 0.2178], ["Si", 0.8333, 0.6667, 0.2178], ["Si", 0.8333, 0.1667, 0.2178], ["C", 0.1667, 0.6667, 0.2314], ["C", 0.3333, 0.0, 0.2314], ["C", 0.1667, 0.1667, 0.2314], ["C", 0.3333, 0.5, 0.2314], ["C", 0.5, 0.8333, 0.2314], ["C", 0.5, 0.3333, 0.2314], ["C", 0.6667, 0.6667, 0.2314], ["C", 0.8333, 0.0, 0.2314], ["C", 0.6667, 0.1667, 0.2314], ["C", 0.8333, 0.5, 0.2314], ["C", 0.0, 0.8333, 0.2314], ["C", 0.0, 0.3333, 0.2314], ["H", 0.1667, 0.6667, 0.2545], ["H", 0.3333, 0.0, 0.2545], ["H", 0.1667, 0.1667, 0.2545], ["H", 0.3333, 0.5, 0.2545], ["H", 0.5, 0.8333, 0.2545], ["H", 0.5, 0.3333, 0.2545], ["H", 0.6667, 0.6667, 0.2545], ["H", 0.8333, 0.0, 0.2545], ["H", 0.6667, 0.1667, 0.2545], ["H", 0.8333, 0.5, 0.2545], ["H", 0.0, 0.8333, 0.2545], ["H", 0.0, 0.3333, 0.2545], ["O", 0.2318, 0.8876, 0.9115], ["Sc", 0.8171, 0.3805, 0.7683], ["Sc", 0.1608, 0.5714, 0.6586], ["O", 0.3771, 0.6803, 0.7869], ["Sc", 0.0692, 0.9734, 0.7575], ["O", 0.9472, 0.3742, 0.7398], ["O", 0.6624, 0.3436, 0.9636], ["O", 0.363, 0.5642, 0.8534], ["O", 0.6039, 0.2113, 0.7312], ["O", 0.2837, 0.9297, 0.8555], ["O", 0.1044, 0.3434, 0.905], ["O", 0.179, 0.9994, 0.6732], ["O", 0.5333, 0.4709, 0.6946], ["O", 0.6808, 0.4366, 0.8963], ["O", 0.331, 0.1688, 0.6279], ["O", 0.9977, 0.119, 0.6807], ["Sc", 0.3841, 0.8702, 0.8863], ["O", 0.4545, 0.3305, 0.7476], ["Sc", 0.3543, 0.0296, 0.9418], ["O", 0.5182, 0.1056, 0.9078], ["Sc", 0.8925, 0.2266, 0.8764], ["O", 0.0152, 0.416, 0.6843], ["O", 0.7108, 0.7511, 0.8444], ["Sc", 0.1538, 0.5029, 0.9404], ["Sc", 0.8553, 0.0753, 0.7721], ["O", 0.3479, 0.6426, 0.6823], ["O", 0.0077, 0.5079, 0.9636], ["Sc", 0.2482, 0.2984, 0.7652], ["Sc", 0.4206, 0.1221, 0.7612], ["O", 0.1377, 0.666, 0.7368], ["O", 0.4838, 0.097, 0.8021], ["Sc", 0.3117, 0.0858, 0.8282], ["O", 0.9251, 0.9536, 0.79], ["O", 0.7692, 0.0244, 0.7334], ["Sc", 0.9561, 0.5406, 0.7115], ["O", 0.446, 0.2402, 0.8564], ["Sc", 0.0166, 0.152, 0.9352], ["O", 0.2466, 0.6343, 0.9019], ["Sc", 0.6643, 0.032, 0.9364], ["O", 0.9295, 0.7579, 0.8953], ["Sc", 0.418, 0.5576, 0.7114], ["O", 0.2488, 0.9934, 0.7371], ["O", 0.1705, 0.8563, 0.9651], ["Ti", 0.5169, 0.8121, 0.7643], ["Sc", 0.5139, 0.7311, 0.8304], ["O", 0.3322, 0.1714, 0.9644], ["Sc", 0.3376, 0.0058, 0.6496], ["O", 0.9877, 0.5004, 0.7924], ["Sc", 0.1633, 0.5396, 0.7658], ["O", 0.9966, 0.4909, 0.6281], ["O", 0.8371, 0.6713, 0.9626], ["Sc", 0.1209, 0.9285, 0.8805], ["O", 0.9909, 0.9965, 0.629], ["O", 0.712, 0.2263, 0.8585], ["O", 0.4942, 0.9837, 0.6275], ["O", 0.9877, 0.9905, 0.965], ["Sc", 0.6086, 0.0339, 0.709], ["O", 0.6635, 0.8497, 0.628], ["O", 0.5011, 0.0063, 0.9654], ["O", 0.3299, 0.6519, 0.9637], ["Sc", 0.7327, 0.6456, 0.8799], ["Sc", 0.6351, 0.0745, 0.8233], ["O", 0.8825, 0.1281, 0.8388], ["Sc", 0.7663, 0.8243, 0.7139], ["O", 0.1692, 0.84, 0.6273], ["O", 0.2581, 0.456, 0.7383], ["O", 0.7983, 0.2124, 0.7924], ["O", 0.5263, 0.8563, 0.9141], ["Sc", 0.8152, 0.0169, 0.6558], ["O", 0.832, 0.1725, 0.6277], ["Sc", 0.0121, 0.8459, 0.9384], ["O", 0.6611, 0.8532, 0.9641], ["Sc", 0.8268, 0.3326, 0.6557], ["O", 0.7748, 0.167, 0.6834], ["O", 0.7603, 0.4378, 0.6853], ["O", 0.6775, 0.349, 0.6294], ["O", 0.5226, 0.5137, 0.6293], ["Sc", 0.2518, 0.8437, 0.7135], ["Sc", 0.1567, 0.1617, 0.6528], ["Ti", 0.5817, 0.2539, 0.8803], ["O", 0.8483, 0.6669, 0.6278], ["O", 0.8067, 0.7453, 0.6773], ["Sc", 0.989, 0.3443, 0.8162], ["O", 0.8406, 0.1589, 0.9639], ["Sc", 0.4865, 0.8122, 0.6552], ["O", 0.6461, 0.9155, 0.7941], ["Ti", 0.6113, 0.3878, 0.7213], ["O", 0.6209, 0.635, 0.9131], ["O", 0.3246, 0.6717, 0.6271], ["Ti", 0.2071, 0.4927, 0.8767], ["Sc", 0.8947, 0.947, 0.8315], ["O", 0.5125, 0.5181, 0.9638], ["O", 0.256, 0.1289, 0.786], ["O", 0.1533, 0.3333, 0.9631], ["Sc", 0.5152, 0.6993, 0.9385], ["O", 0.8363, 0.0976, 0.9092], ["O", 0.1472, 0.3645, 0.7925], ["Sc", 0.6761, 0.5396, 0.6575], ["O", 0.0892, 0.7005, 0.681], ["O", 0.0884, 0.0358, 0.9139], ["Sc", 0.9589, 0.2303, 0.7107], ["O", 0.4515, 0.9108, 0.7423], ["O", 0.5701, 0.7142, 0.7375], ["Sc", 0.0019, 0.8113, 0.6583], ["O", 0.0923, 0.012, 0.8437], ["O", 0.7752, 0.5068, 0.7408], ["O", 0.0379, 0.4263, 0.8563], ["O", 0.4216, 0.9418, 0.6827], ["O", 0.5228, 0.8964, 0.8489], ["O", 0.168, 0.3299, 0.6295], ["Sc", 0.666, 0.5002, 0.9403], ["O", 0.0532, 0.1547, 0.7468], ["O", 0.6497, 0.8878, 0.6841], ["O", 0.9286, 0.8324, 0.7324]]}, "structure_after_r2scan": {"lattice_angstrom": [[9.228, 5.328, 0.0], [-9.228, 5.328, 0.0], [0.0, 0.0, 46.25]], "sites_fractional": [["Si", 0.9973, 0.4966, 0.5926], ["Si", 0.1662, 0.8315, 0.5917], ["Si", 0.9967, 0.9968, 0.5921], ["Si", 0.1671, 0.3339, 0.5946], ["Si", 0.3308, 0.6645, 0.5916], ["Si", 0.3343, 0.1676, 0.5924], ["Si", 0.5031, 0.5015, 0.5946], ["Si", 0.665, 0.8321, 0.5922], ["Si", 0.5005, 0.9957, 0.5922], ["Si", 0.6666, 0.3339, 0.5937], ["Si", 0.8349, 0.6645, 0.5924], ["Si", 0.8332, 0.1663, 0.5919], ["C", 0.1639, 0.6641, 0.5788], ["C", 0.3343, 0.9999, 0.5792], ["C", 0.1655, 0.166, 0.58], ["C", 0.3341, 0.4984, 0.5801], ["C", 0.4985, 0.8302, 0.5783], ["C", 0.5005, 0.3338, 0.5798], ["C", 0.6683, 0.6668, 0.5795], ["C", 0.8323, 0.9991, 0.5789], ["C", 0.6658, 0.1662, 0.5796], ["C", 0.8325, 0.4977, 0.5789], ["C", 1.0, 0.8326, 0.5789], ["C", 0.0011, 0.3324, 0.5793], ["Si", 0.1657, 0.6658, 0.538], ["Si", 0.3336, 0.0001, 0.5382], ["Si", 0.1663, 0.1668, 0.5385], ["Si", 0.3335, 0.4993, 0.5387], ["Si", 0.4997, 0.8325, 0.5379], ["Si", 0.5003, 0.3336, 0.5386], ["Si", 0.6667, 0.6664, 0.5385], ["Si", 0.8331, 0.9997, 0.538], ["Si", 0.6663, 0.1668, 0.5384], ["Si", 0.8329, 0.4992, 0.5382], ["Si", 0.9997, 0.8331, 0.538], ["Si", 0.0005, 0.3332, 0.5384], ["C", 0.1667, 0.5, 0.5246], ["C", 0.3333, 0.8333, 0.5246], ["C", 0.1667, 1.0, 0.5246], ["C", 0.3333, 0.3333, 0.5246], ["C", 0.5, 0.6667, 0.5246], ["C", 0.5, 0.1667, 0.5246], ["C", 0.6667, 0.5, 0.5246], ["C", 0.8333, 0.8333, 0.5246], ["C", 0.6667, 1.0, 0.5246], ["C", 0.8333, 0.3333, 0.5246], ["C", 0.0, 0.6667, 0.5246], ["C", 0.0, 0.1667, 0.5246], ["Si", 0.1667, 0.5, 0.4836], ["Si", 0.3333, 0.8333, 0.4836], ["Si", 0.1667, 1.0, 0.4836], ["Si", 0.3333, 0.3333, 0.4836], ["Si", 0.5, 0.6667, 0.4836], ["Si", 0.5, 0.1667, 0.4836], ["Si", 0.6667, 0.5, 0.4836], ["Si", 0.8333, 0.8333, 0.4836], ["Si", 0.6667, 1.0, 0.4836], ["Si", 0.8333, 0.3333, 0.4836], ["Si", 0.0, 0.6667, 0.4836], ["Si", 0.0, 0.1667, 0.4836], ["C", 0.1667, 0.6667, 0.47], ["C", 0.3333, 0.0, 0.47], ["C", 0.1667, 0.1667, 0.47], ["C", 0.3333, 0.5, 0.47], ["C", 0.5, 0.8333, 0.47], ["C", 0.5, 0.3333, 0.47], ["C", 0.6667, 0.6667, 0.47], ["C", 0.8333, 0.0, 0.47], ["C", 0.6667, 0.1667, 0.47], ["C", 0.8333, 0.5, 0.47], ["C", 0.0, 0.8333, 0.47], ["C", 0.0, 0.3333, 0.47], ["Si", 0.1667, 0.6667, 0.4292], ["Si", 0.3333, 0.0, 0.4292], ["Si", 0.1667, 0.1667, 0.4292], ["Si", 0.3333, 0.5, 0.4292], ["Si", 0.5, 0.8333, 0.4292], ["Si", 0.5, 0.3333, 0.4292], ["Si", 0.6667, 0.6667, 0.4292], ["Si", 0.8333, 0.0, 0.4292], ["Si", 0.6667, 0.1667, 0.4292], ["Si", 0.8333, 0.5, 0.4292], ["Si", 0.0, 0.8333, 0.4292], ["Si", 0.0, 0.3333, 0.4292], ["C", 1.0, 0.5, 0.4157], ["C", 0.1667, 0.8333, 0.4157], ["C", 0.0, 0.0, 0.4157], ["C", 0.1667, 0.3333, 0.4157], ["C", 0.3333, 0.6667, 0.4157], ["C", 0.3333, 0.1667, 0.4157], ["C", 0.5, 0.5, 0.4157], ["C", 0.6667, 0.8333, 0.4157], ["C", 0.5, 1.0, 0.4157], ["C", 0.6667, 0.3333, 0.4157], ["C", 0.8333, 0.6667, 0.4157], ["C", 0.8333, 0.1667, 0.4157], ["Si", 1.0, 0.5, 0.3748], ["Si", 0.1667, 0.8333, 0.3748], ["Si", 0.0, 0.0, 0.3748], ["Si", 0.1667, 0.3333, 0.3748], ["Si", 0.3333, 0.6667, 0.3748], ["Si", 0.3333, 0.1667, 0.3748], ["Si", 0.5, 0.5, 0.3748], ["Si", 0.6667, 0.8333, 0.3748], ["Si", 0.5, 1.0, 0.3748], ["Si", 0.6667, 0.3333, 0.3748], ["Si", 0.8333, 0.6667, 0.3748], ["Si", 0.8333, 0.1667, 0.3748], ["C", 0.1667, 0.6667, 0.3611], ["C", 0.3333, 0.0, 0.3611], ["C", 0.1667, 0.1667, 0.3611], ["C", 0.3333, 0.5, 0.3611], ["C", 0.5, 0.8333, 0.3611], ["C", 0.5, 0.3333, 0.3611], ["C", 0.6667, 0.6667, 0.3611], ["C", 0.8333, 0.0, 0.3611], ["C", 0.6667, 0.1667, 0.3611], ["C", 0.8333, 0.5, 0.3611], ["C", 0.0, 0.8333, 0.3611], ["C", 0.0, 0.3333, 0.3611], ["H", 0.1667, 0.6667, 0.338], ["H", 0.3333, 0.0, 0.338], ["H", 0.1667, 0.1667, 0.338], ["H", 0.3333, 0.5, 0.338], ["H", 0.5, 0.8333, 0.338], ["H", 0.5, 0.3333, 0.338], ["H", 0.6667, 0.6667, 0.338], ["H", 0.8333, 0.0, 0.338], ["H", 0.6667, 0.1667, 0.338], ["H", 0.8333, 0.5, 0.338], ["H", 0.0, 0.8333, 0.338], ["H", 0.0, 0.3333, 0.338], ["Si", 0.9998, 0.5007, 0.999], ["Si", 0.1678, 0.8368, 0.0006], ["Si", 0.9966, 0.9975, 0.0007], ["Si", 0.1641, 0.3318, 0.9995], ["Si", 0.3326, 0.6646, 0.9997], ["Si", 0.3336, 0.1691, 0.9994], ["Si", 0.5008, 0.5007, 0.9998], ["Si", 0.6677, 0.8375, 0.0002], ["Si", 0.5, 0.0009, 0.0009], ["Si", 0.6658, 0.3327, 0.9993], ["Si", 0.8334, 0.6661, 0.9996], ["Si", 0.8352, 0.167, 0.9995], ["C", 0.1673, 0.668, 0.0127], ["C", 0.3342, 0.0023, 0.0138], ["C", 0.1649, 0.166, 0.0129], ["C", 0.3325, 0.4983, 0.013], ["C", 0.4983, 0.8323, 0.0133], ["C", 0.5001, 0.3347, 0.0134], ["C", 0.6677, 0.669, 0.0129], ["C", 0.8331, 0.0007, 0.0141], ["C", 0.6679, 0.1673, 0.0132], ["C", 0.8335, 0.5001, 0.0129], ["C", 0.9988, 0.8321, 0.0137], ["C", 1.0, 0.3347, 0.0132], ["Si", 0.1669, 0.6667, 0.054], ["Si", 0.3336, 0.0005, 0.0545], ["Si", 0.1664, 0.1667, 0.0541], ["Si", 0.333, 0.4993, 0.0541], ["Si", 0.4993, 0.8327, 0.0543], ["Si", 0.4999, 0.3334, 0.0541], ["Si", 0.6671, 0.6671, 0.0541], ["Si", 0.8332, 0.0001, 0.0546], ["Si", 0.6671, 0.167, 0.0541], ["Si", 0.8335, 0.4999, 0.054], ["Si", 0.9994, 0.8327, 0.0545], ["Si", 0.9997, 0.3334, 0.0541], ["C", 0.1667, 0.5, 0.0679], ["C", 0.3333, 0.8333, 0.0679], ["C", 0.1667, 1.0, 0.0679], ["C", 0.3333, 0.3333, 0.0679], ["C", 0.5, 0.6667, 0.0679], ["C", 0.5, 0.1667, 0.0679], ["C", 0.6667, 0.5, 0.0679], ["C", 0.8333, 0.8333, 0.0679], ["C", 0.6667, 1.0, 0.0679], ["C", 0.8333, 0.3333, 0.0679], ["C", 0.0, 0.6667, 0.0679], ["C", 0.0, 0.1667, 0.0679], ["Si", 0.1667, 0.5, 0.1089], ["Si", 0.3333, 0.8333, 0.1089], ["Si", 0.1667, 1.0, 0.1089], ["Si", 0.3333, 0.3333, 0.1089], ["Si", 0.5, 0.6667, 0.1089], ["Si", 0.5, 0.1667, 0.1089], ["Si", 0.6667, 0.5, 0.1089], ["Si", 0.8333, 0.8333, 0.1089], ["Si", 0.6667, 1.0, 0.1089], ["Si", 0.8333, 0.3333, 0.1089], ["Si", 0.0, 0.6667, 0.1089], ["Si", 0.0, 0.1667, 0.1089], ["C", 0.1667, 0.6667, 0.1225], ["C", 0.3333, 0.0, 0.1225], ["C", 0.1667, 0.1667, 0.1225], ["C", 0.3333, 0.5, 0.1225], ["C", 0.5, 0.8333, 0.1225], ["C", 0.5, 0.3333, 0.1225], ["C", 0.6667, 0.6667, 0.1225], ["C", 0.8333, 0.0, 0.1225], ["C", 0.6667, 0.1667, 0.1225], ["C", 0.8333, 0.5, 0.1225], ["C", 0.0, 0.8333, 0.1225], ["C", 0.0, 0.3333, 0.1225], ["Si", 0.1667, 0.6667, 0.1633], ["Si", 0.3333, 0.0, 0.1633], ["Si", 0.1667, 0.1667, 0.1633], ["Si", 0.3333, 0.5, 0.1633], ["Si", 0.5, 0.8333, 0.1633], ["Si", 0.5, 0.3333, 0.1633], ["Si", 0.6667, 0.6667, 0.1633], ["Si", 0.8333, 0.0, 0.1633], ["Si", 0.6667, 0.1667, 0.1633], ["Si", 0.8333, 0.5, 0.1633], ["Si", 0.0, 0.8333, 0.1633], ["Si", 0.0, 0.3333, 0.1633], ["C", 1.0, 0.5, 0.1768], ["C", 0.1667, 0.8333, 0.1768], ["C", 0.0, 0.0, 0.1768], ["C", 0.1667, 0.3333, 0.1768], ["C", 0.3333, 0.6667, 0.1768], ["C", 0.3333, 0.1667, 0.1768], ["C", 0.5, 0.5, 0.1768], ["C", 0.6667, 0.8333, 0.1768], ["C", 0.5, 1.0, 0.1768], ["C", 0.6667, 0.3333, 0.1768], ["C", 0.8333, 0.6667, 0.1768], ["C", 0.8333, 0.1667, 0.1768], ["Si", 1.0, 0.5, 0.2178], ["Si", 0.1667, 0.8333, 0.2178], ["Si", 0.0, 0.0, 0.2178], ["Si", 0.1667, 0.3333, 0.2178], ["Si", 0.3333, 0.6667, 0.2178], ["Si", 0.3333, 0.1667, 0.2178], ["Si", 0.5, 0.5, 0.2178], ["Si", 0.6667, 0.8333, 0.2178], ["Si", 0.5, 1.0, 0.2178], ["Si", 0.6667, 0.3333, 0.2178], ["Si", 0.8333, 0.6667, 0.2178], ["Si", 0.8333, 0.1667, 0.2178], ["C", 0.1667, 0.6667, 0.2314], ["C", 0.3333, 0.0, 0.2314], ["C", 0.1667, 0.1667, 0.2314], ["C", 0.3333, 0.5, 0.2314], ["C", 0.5, 0.8333, 0.2314], ["C", 0.5, 0.3333, 0.2314], ["C", 0.6667, 0.6667, 0.2314], ["C", 0.8333, 0.0, 0.2314], ["C", 0.6667, 0.1667, 0.2314], ["C", 0.8333, 0.5, 0.2314], ["C", 0.0, 0.8333, 0.2314], ["C", 0.0, 0.3333, 0.2314], ["H", 0.1667, 0.6667, 0.2545], ["H", 0.3333, 0.0, 0.2545], ["H", 0.1667, 0.1667, 0.2545], ["H", 0.3333, 0.5, 0.2545], ["H", 0.5, 0.8333, 0.2545], ["H", 0.5, 0.3333, 0.2545], ["H", 0.6667, 0.6667, 0.2545], ["H", 0.8333, 0.0, 0.2545], ["H", 0.6667, 0.1667, 0.2545], ["H", 0.8333, 0.5, 0.2545], ["H", 0.0, 0.8333, 0.2545], ["H", 0.0, 0.3333, 0.2545], ["O", 0.2417, 0.8708, 0.9115], ["Sc", 0.8064, 0.3439, 0.767], ["Sc", 0.1607, 0.5441, 0.6574], ["O", 0.3637, 0.6517, 0.7854], ["Sc", 0.0675, 0.9462, 0.7579], ["O", 0.9469, 0.3537, 0.7394], ["O", 0.6644, 0.3396, 0.9642], ["O", 0.3735, 0.5399, 0.8537], ["O", 0.6114, 0.1934, 0.7333], ["O", 0.2894, 0.9127, 0.8556], ["O", 0.1178, 0.3335, 0.9053], ["O", 0.1734, 0.9878, 0.6727], ["O", 0.5342, 0.4563, 0.6948], ["O", 0.6822, 0.4245, 0.8965], ["O", 0.3289, 0.1626, 0.6283], ["O", 0.9945, 0.1031, 0.6803], ["Sc", 0.3869, 0.8505, 0.8865], ["O", 0.4491, 0.3022, 0.7464], ["Sc", 0.3522, 0.0235, 0.9414], ["O", 0.522, 0.1013, 0.9085], ["Sc", 0.8937, 0.2103, 0.8763], ["O", 0.0116, 0.3965, 0.6841], ["O", 0.7172, 0.7342, 0.8449], ["Sc", 0.1575, 0.4992, 0.9405], ["Sc", 0.8512, 0.0416, 0.7717], ["O", 0.3456, 0.6308, 0.6827], ["O", 0.0116, 0.5056, 0.9635], ["Sc", 0.2445, 0.2717, 0.764], ["Sc", 0.418, 0.0959, 0.7607], ["O", 0.1339, 0.642, 0.7367], ["O", 0.4866, 0.077, 0.8019], ["Sc", 0.3136, 0.0666, 0.8283], ["O", 0.9303, 0.9335, 0.7917], ["O", 0.7703, 0.0066, 0.7324], ["Sc", 0.9543, 0.5203, 0.7109], ["O", 0.4465, 0.2227, 0.8564], ["Sc", 0.0293, 0.1484, 0.9354], ["O", 0.2543, 0.621, 0.9004], ["Sc", 0.6686, 0.0273, 0.9374], ["O", 0.9346, 0.7504, 0.8962], ["Sc", 0.4127, 0.5368, 0.7106], ["O", 0.2434, 0.9634, 0.7369], ["O", 0.1692, 0.8535, 0.9652], ["Ti", 0.5066, 0.7852, 0.7643], ["Sc", 0.5224, 0.7098, 0.8309], ["O", 0.3343, 0.1681, 0.9643], ["Sc", 0.3353, 0.9982, 0.6496], ["O", 0.9781, 0.468, 0.7918], ["Sc", 0.1516, 0.508, 0.7644], ["O", 0.993, 0.4846, 0.6284], ["O", 0.8352, 0.6651, 0.9632], ["Sc", 0.1302, 0.9157, 0.882], ["O", 0.9872, 0.9928, 0.6284], ["O", 0.7122, 0.2065, 0.8587], ["O", 0.4931, 0.9794, 0.6277], ["O", 0.9852, 0.9854, 0.9652], ["Sc", 0.608, 0.0157, 0.709], ["O", 0.6607, 0.8429, 0.6277], ["O", 0.5003, 0.0024, 0.9652], ["O", 0.3318, 0.6484, 0.9635], ["Sc", 0.7381, 0.6323, 0.8808], ["Sc", 0.634, 0.0506, 0.8234], ["O", 0.8824, 0.1058, 0.8397], ["Sc", 0.7592, 0.8026, 0.7134], ["O", 0.1681, 0.8346, 0.6273], ["O", 0.2493, 0.4251, 0.7363], ["O", 0.7986, 0.1806, 0.7918], ["O", 0.5341, 0.8515, 0.9143], ["Sc", 0.8129, 0.007, 0.6549], ["O", 0.831, 0.1657, 0.6275], ["Sc", 0.007, 0.8372, 0.9396], ["O", 0.662, 0.8495, 0.9644], ["Sc", 0.8244, 0.3188, 0.6551], ["O", 0.7714, 0.1504, 0.6832], ["O", 0.7541, 0.4152, 0.6861], ["O", 0.6767, 0.3441, 0.6295], ["O", 0.5205, 0.5087, 0.6296], ["Sc", 0.2532, 0.8172, 0.7129], ["Sc", 0.1524, 0.1515, 0.6518], ["Ti", 0.5846, 0.2413, 0.8803], ["O", 0.8454, 0.6609, 0.6277], ["O", 0.8085, 0.7235, 0.6785], ["Sc", 0.9888, 0.3185, 0.8157], ["O", 0.8397, 0.1572, 0.9643], ["Sc", 0.4837, 0.8026, 0.6548], ["O", 0.6399, 0.8834, 0.7937], ["Ti", 0.6119, 0.3685, 0.7209], ["O", 0.6296, 0.6313, 0.9136], ["O", 0.323, 0.6653, 0.6271], ["Ti", 0.2149, 0.474, 0.8763], ["Sc", 0.9021, 0.9294, 0.833], ["O", 0.5139, 0.5143, 0.964], ["O", 0.2559, 0.104, 0.7856], ["O", 0.1547, 0.3306, 0.9634], ["Sc", 0.5199, 0.6937, 0.9389], ["O", 0.8466, 0.0904, 0.9103], ["O", 0.1457, 0.3384, 0.7917], ["Sc", 0.6731, 0.5237, 0.6566], ["O", 0.0883, 0.6814, 0.681], ["O", 0.1059, 0.0284, 0.9156], ["Sc", 0.9546, 0.2073, 0.7108], ["O", 0.4498, 0.8913, 0.7422], ["O", 0.562, 0.6925, 0.7371], ["Sc", 0.0025, 0.794, 0.6584], ["O", 0.1006, 0.9984, 0.845], ["O", 0.7709, 0.4826, 0.7416], ["O", 0.045, 0.4051, 0.8557], ["O", 0.4211, 0.9302, 0.6827], ["O", 0.5257, 0.8731, 0.8488], ["O", 0.1667, 0.3318, 0.6305], ["Sc", 0.6658, 0.4921, 0.9408], ["O", 0.0497, 0.1263, 0.7467], ["O", 0.6481, 0.8711, 0.6836], ["O", 0.9112, 0.8085, 0.7353]]}, "definitions": "The barrier for holes is the channel's valence edge less the insulator's, and that for electrons is the insulator's conduction edge less the channel's. By our own rule, the glass's valence edge passes over one filled level for every 20 anions, which in oxides usually puts it 0.2 to 0.7 eV under the highest, and with nitrogen can put it further. Its conduction edge passes over up to as many empty levels that are spread over fewer than ten atoms.", "run_times": ["r²SCAN and HSE06 on the channel's crystal (8 atoms): 8 s on 16 vCPUs (Intel Xeon).", "melt, quench and vibrations of the glass with PET-MAD, 6 runs (107 atoms): 843 to 2,579 s each on 4 vCPUs (AMD EPYC, Intel Xeon).", "r²SCAN relaxation of the glass in the DFT code, 6 runs (107 atoms): 112 to 382 s each on 16 vCPUs (AMD EPYC, Intel Xeon).", "levels of the glass in the DFT code, once with HSE06 and twice with dielectric-dependent PBE0, 6 runs (107 atoms): 259 to 452 s each on 16 vCPUs (AMD EPYC, Intel Xeon).", "melt and quench of the insulator on the channel with PET-MAD, 10 runs (282 atoms): 855 to 9,969 s each on 16 vCPUs (AMD EPYC, Intel Xeon).", "r²SCAN relaxation of the stack in the DFT code, 10 runs (378 atoms): 198 to 500 s each on 16 vCPUs (AMD EPYC, Intel Xeon)."]}